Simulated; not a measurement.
{"formula": "SrEu2SbBr3", "space_group": "P4/mmm", "property": "plasma frequency and Fermi velocity", "method": {"name": "r²SCAN+rVV10", "program": "The DFT code and BoltzTraP2 26.3.1", "known_error": "In our tests on 28 metals, its plasma frequencies missed the measured ones by 13% in the median and were mostly too high, most of all in the magnets Fe and FeSn, at 1.7 and 2.6 times the measured."}, "notes": ["These are the figures of the magnetic order that is given, and can change much with that order.", "The remaining notes are on the crystal's structure and ground state.", "r²SCAN can make the volume of a compound of divalent Eu 5% too small."], "caution": "Some of these results are doubtful; see the notes after them.", "structure": {"cell": {"a": 6.297, "c": 6.336}, "sites": [["Sr", "1a", 0, 0, 0], ["Eu", "2e", 0, 0.5, 0.5], ["Sb", "1b", 0, 0, 0.5], ["Br", "1d", 0.5, 0.5, 0.5], ["Br", "2f", 0, 0.5, 0]], "relaxed_in": "r²SCAN+rVV10", "starting_structure": "a calculated one from the Open Quantum Materials Database"}, "values": {"plasma_frequency_eV": null, "rms_fermi_velocity_1e5_m_per_s": null, "resistivity_times_mean_free_path_1e-16_ohm_m2": null, "spin_polarisation_of_current_percent": null}, "ground_state": {"method": "r²SCAN+rVV10", "program": "dft", "energy_above_hull_meV_per_atom": 52, "magnetic_order": "ferromagnetic", "kind_of_order_is_decided_in_this_method": false}, "notes_on_the_results": {"notes": ["BoltzTraP2 interpolated the bands from 1386 irreducible k-points. The sums over the Fermi surface are at 300 K, without spin–orbit coupling. The plasma frequency is Drude's, unscreened. All electrons are taken to have one mean free path λ, which isn't calculated. Correlations that make electrons heavier are left out. The figures below failed a check, so they are only a guide, and aren't given as values.", "The plasma frequency is 0.24 eV in the ab plane and 0.07 along c, with a root mean square of 0.20. The root-mean-square velocity is 2.43 × 10⁵ m/s.", "The resistivity times λ is 2500 × 10⁻¹⁶ Ω m² in the ab plane and 13000 along c, with a harmonic mean of 3400. A product of over 999 isn't given as a value, since it is only rough, and the k-mesh's noise can make it far too low.", "The mean plasma frequency is 0.20 eV for the majority spin and 0.00 eV for the minority spin, which add in squares. In these sums the two spins have 0.01 and 0.00 states per eV and atom. With one relaxation time, the current's spin polarisation is 100%, in favour of the majority spin.", "With under 0.02 states per eV and atom at the Fermi level the sums are unsure, since the k-meshes may miss or misjudge such small pockets of carriers. The valence and conduction bands overlap by next to nothing, if at all, so the number of carriers depends strongly on the temperature.", "A plasma frequency under 0.2 eV may be mostly the k-mesh's noise.", "r²SCAN+rVV10 puts europium's filled 4f states too high, so the real crystal may be a semiconductor, with no Fermi surface.", "The remaining notes are on the crystal's structure and ground state.", "The magnetic order is undecided, since the lowest states are too close to rank with confidence.", "r²SCAN puts europium's filled 4f states too high, which often closes a gap, and then makes its magnetic order unreliable. In that functional the crystal's electrons nearly fill whole bands, so the real one may well be a semiconductor.", "Spin–orbit coupling takes the ground state's density of states at the Fermi level from 0.02 to 0.10 per eV per atom.", "r²SCAN+rVV10 can choose the wrong magnetic order in a metal."]}, "run_times": {"this_property": ["r²SCAN+rVV10 single point with band energies, 10 runs (7 atoms, 384 k-points, spin-polarised): from 12 s (bands at 100 k-points) to 62 s (bands at 693 k-points) on 16 vCPUs, summing to 5.1 min.", "BoltzTraP2, band interpolation and Boltzmann transport, 5 runs (7 atoms, 17 bands): from 7 s (100 irreducible k-points) to 18 s (1,386 irreducible k-points) on 4 vCPUs (Intel Xeon), summing to 49 s.", "Together these used 85 vCPU-minutes."]}}